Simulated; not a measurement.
{"formula": "Cu5V2O10", "space_group": "P2_1/c", "property": "effective masses", "method": {"name": "r²SCAN without spin–orbit coupling or phonons, as the bare bands' conductivity masses, averaged over each edge's carriers at 300 K", "program": "The DFT code and BoltzTraP2 26.3.1", "known_error": "We have no test on magnets or on bands as narrow as its electrons' and holes', whose masses depend strongly on the functional, and whose real carriers often hop as small polarons."}, "notes": ["A carrier's mass is the harmonic mean over directions.", "The distance to the next band is the least at one k-point, among the states within 0.1 eV of the edge.", "A density-of-states mass is that of one band with both spins which would hold as many carriers.", "The moments are held in their order, which a real crystal may have lost at 300 K. Another order, even of nearly the same energy, can halve or double a heavy mass.", "Coordinates of k are in the reciprocal axes of the conventional cell.", "The remaining notes are on the crystal's structure and ground state.", "r²SCAN can choose the wrong magnetic order, or give one to a crystal that really has none."], "caution": "Some of these results are doubtful; see the notes after them.", "structure": {"cell": {"a": 8.376, "b": 6.183, "c": 16.195, "beta": 108.29}, "sites": [["Cu", "4e", 0.0245, 0.0704, 0.0875], ["Cu", "4e", 0.0609, 0.576, 0.1033], ["Cu", "4e", 0.159, 0.1333, 0.7812], ["Cu", "4e", 0.2696, 0.2339, 0.9806], ["Cu", "4e", 0.3688, 0.1991, 0.6727], ["V", "4e", 0.2164, 0.669, 0.8309], ["V", "4e", 0.4358, 0.6865, 0.6066], ["O", "4e", 0.0382, 0.1926, 0.9743], ["O", "4e", 0.0737, 0.6544, 0.7277], ["O", "4e", 0.1317, 0.1991, 0.6604], ["O", "4e", 0.1716, 0.0465, 0.3919], ["O", "4e", 0.1878, 0.5797, 0.3744], ["O", "4e", 0.2928, 0.6198, 0.1133], ["O", "4e", 0.3328, 0.0649, 0.0855], ["O", "4e", 0.3962, 0.1594, 0.7978], ["O", "4e", 0.4055, 0.6502, 0.8199], ["O", "4e", 0.4901, 0.2473, 0.4739]], "relaxed_in": "r²SCAN", "starting_structure": "a measured one from the Crystallography Open Database"}, "values": {"electron_mass_mₑ": 8.7, "electron_masses_by_direction_mₑ": {"at 5° from a": 4.5, "along b": 13, "at 5° from the normal to the ab plane": 20}, "electron_density_of_states_mass_mₑ": 5.7, "effective_density_of_conduction_states_at_300_K_per_cm3": 3.4e+20, "conduction_bottom_at": "near k = (0, 0.38, 0)", "distance_to_the_next_conduction_band_of_its_spin_eV": 0.0, "distance_to_the_conduction_bottom_of_the_other_spin_eV": 0.28, "hole_mass_mₑ": 3.8, "hole_masses_by_direction_mₑ": {"along b": 2.3, "at 2° from c": 3.1, "at 2° from the normal to the bc plane": 43}, "hole_density_of_states_mass_mₑ": 2.9, "effective_density_of_valence_states_at_300_K_per_cm3": 1.3e+20, "valence_top_at": "Γ", "distance_to_the_next_valence_band_of_its_spin_eV": 0.0, "distance_to_the_valence_top_of_the_other_spin_eV": 0.2}, "ground_state": {"method": "r²SCAN", "program": "dft", "energy_above_hull_meV_per_atom": 14, "magnetic_order": "ferrimagnetic"}, "notes_on_the_results": {"notes": ["HSE06 puts the conduction bottom at zone-boundary point k = (0.5, 0, 0), so the electrons' masses may differ from these.", "The gap of these bands, 0.76 eV, is well under HSE06's, 2.93, but HSE06 can overstate the gaps of such compounds, so either may be the nearer.", "The remaining notes are on the crystal's structure and ground state.", "Without a U, the gap in r²SCAN of a compound with moments on an open d shell can be several times too narrow."]}, "run_times": {"this_property": ["r²SCAN single point with band energies, 11 runs (68 atoms, 48 k-points, spin-polarised): from 72 s (bands at 1 k-point) to 5.2 min (bands at 104 k-points) on 16 vCPUs, summing to 41 min.", "BoltzTraP2, band interpolation and Boltzmann transport (68 atoms, 34 bands, 249 irreducible k-points): 7 s on 4 vCPUs (AMD EPYC).", "Together these used 11 vCPU-hours."]}}